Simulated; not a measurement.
{"formula": "CaAu2P4", "space_group": "Fddd", "property": "relaxed structure and formation energy", "method": {"name": "r²SCAN", "program": "dft", "known_error": "On compounds other than oxides and halides in our tests, it missed measured formation enthalpies by 0.06 eV per atom and volumes by 1.6% on average. Its competing phases and elements may have used any of our builds. Put on one zero, their energies agreed within 0.13 meV per atom in nine of ten, but about one magnetic run in fifty ended in another state."}, "notes": ["A learned potential took the relaxation's first steps, and DFT finished it. No distortion of lower symmetry was looked for, except any that an order of spins or orbitals brings, so the crystal may be unstable against one.", "The values with spin–orbit coupling rest on a further run, with no atom moved. All the others leave it out.", "The hull is built from a list of measured and predicted phases of these elements, in the same method. Most of those were relaxed by a learned potential and then loosely by DFT, which in a few left the potential's cell as it was.", "In our tests the cohesive energies of 22 transition metals missed by 0.4 eV per atom on average, and a compound carries its elements' errors in proportion.", "The formation energy is relative to fcc Ca, fcc Au and black P (measured enthalpies usually start from red P or else from white P, which lies higher).", "Our list of phases has no other structure of this formula, so none was compared.", "Its two gaps alone don't show whether spin–orbit coupling has inverted the bands."], "caution": "Some of these results are doubtful; see the notes after them.", "structure": {"origin_choice": 2, "cell": {"a": 5.674, "b": 9.625, "c": 22.128}, "sites": [["Ca", "8a", 0.125, 0.125, 0.125], ["Au", "16g", 0.125, 0.125, 0.3035], ["P", "32h", 0.0437, 0.0196, 0.5482]], "relaxed_in": "r²SCAN", "before_relaxation": {"source": "a guess, made by putting other elements into another crystal's structure, and relaxing or resizing it with learned potentials", "space_group": "Fddd", "origin_choice": 2, "cell": {"a": 5.712, "b": 9.574, "c": 21.815}, "sites": [["Ca", "8a", 0.125, 0.125, 0.125], ["Au", "16g", 0.125, 0.125, 0.3032], ["P", "32h", 0.0445, 0.019, 0.5489]]}}, "values": {"formation_energy_eV_per_atom": -0.442, "energy_above_hull_meV_per_atom": 75, "cohesive_energy_eV_per_atom": 3.65, "band_gap_eV": 0.0, "states_at_fermi_level_per_eV_per_atom": 0.03, "unenhanced_sommerfeld_coefficient_mJ_per_K2_per_mol_of_atoms": 0.06, "density_g_per_cm3": 6.13, "volume_Å3_per_atom": 21.58, "magnetic_order": "none", "formation_energy_with_spin_orbit_eV_per_atom": -0.441, "band_gap_with_spin_orbit_eV": 0.07, "dimensions_of_bonding": 3, "is_polar": false, "nearest_neighbours_Å": {"P–P": 2.22, "Au–P": 2.34, "Ca–P": 3.09}, "neighbours": {"Ca": "4 P at 3.09 Å [CaP₄, with angles of 80, 113 and 142°]", "Au": "2 P at 2.34 Å (174° apart) [2 more P at 3.43 Å]", "P": "2 P at 2.22 and 2.23 Å, 1 Au at 2.34 Å and 1 Ca at 3.09 Å"}, "shortest_distances_of_other_pairs_Å": {"Ca–Au": 3.21, "Au–Au": 3.66}, "lowest_mixture_of_other_formulas": [{"formula": "Au2P3", "space_group": "C2/m", "share_of_atoms": 0.51, "formation_energy_eV_per_atom": -0.166, "structure_is_from": "the Materials Project"}, {"formula": "CaP3", "space_group": "P-1", "share_of_atoms": 0.245, "formation_energy_eV_per_atom": -0.753, "structure_is_from": "the Materials Project"}, {"formula": "CaAuP", "space_group": "P6_3/mmc", "share_of_atoms": 0.245, "formation_energy_eV_per_atom": -1.014, "structure_is_from": "the Materials Project"}], "energy_above_that_mixture_meV_per_atom": 75}, "notes_on_the_results": {"notes": ["The states at the Fermi level are averaged over about 0.1 eV. Its bands overlap so little that this average may be what gives it most of them, so they and the Sommerfeld coefficient are only rough.", "The relaxed crystal is itself among the listed phases, one built by analogy with a form of BaAu₂P₄.", "No moments survive from a start with parallel spins.", "Any gap is under 0.05 eV, as the valence and conduction bands touch or nearly do. They are at most 0.01 eV apart.", "Its bands, in r²SCAN, touch or overlap only slightly, and that functional can close a real gap."]}, "run_times": {"relaxation_and_ground_state": ["The learned potential PET-MAD, first guess at the structure, which DFT may not use (14 atoms): 12 s on 4 vCPUs (AMD EPYC).", "r²SCAN single point, 3 runs (14 atoms): from 13 s (135 k-points, light settings) to 25 s (160 k-points) on 4 vCPUs (AMD EPYC), summing to 54 s.", "r²SCAN single point, 2 runs (14 atoms): 7 s (135 k-points, spin-polarised, light settings) and 11 s (300 k-points) on 16 vCPUs (AMD EPYC).", "r²SCAN relaxation, 2 runs (14 atoms): 10 s (147 k-points, 3 steps) and 11 s (81 k-points, 6 steps) on 16 vCPUs (AMD EPYC).", "r²SCAN single point with band energies, 2 runs (14 atoms, 147 k-points): 18 s (bands at 149 k-points) and 29 s (bands at 434 k-points) on 16 vCPUs (AMD EPYC).", "r²SCAN single point with band energies (14 atoms, 147 k-points, bands at 11 k-points): 19 s on 4 vCPUs (AMD EPYC).", "r²SCAN single point with density of states (14 atoms, 81 k-points, 648-point k-mesh for the density of states): 12 s on 16 vCPUs (AMD EPYC).", "r²SCAN+SOC single point with density of states (14 atoms, 81 k-points, 648-point k-mesh for the density of states): 2.4 min on 16 vCPUs (AMD EPYC).", "r²SCAN+SOC single point with band energies, 2 runs (14 atoms, 81 k-points): 14 s (bands at 11 k-points) and 46 s (with a search for the band edges over many further k-points) on 16 vCPUs (AMD EPYC).", "Together these used 87 vCPU-minutes."]}}